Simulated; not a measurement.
{"film": "amorphous In–Ga–Zn oxide (In:Ga:Zn = 3:1:2)", "defect": "one added H", "series": "Added H atoms in amorphous In–Ga–Zn oxide (In:Ga:Zn = 3:1:2), from site to site", "method": "Plane-wave PAW DFT in our DFT code, at the one k-point (¼, ¼, ¼) and at the film's own fixed lattice. r²SCAN found the structures, with the middle of a smooth cutoff at 330 eV in the searches and then at 540 eV. HSE06, DD-PBE0 and HISS are single points at those structures, at 510 eV. DD-PBE0 has 1/ε∞ = 0.26 of exact exchange, by the film's calculated ε∞, and HISS is a double range-separated hybrid. An even number of electrons was relaxed without spin, and then tested for a lower magnetic state in r²SCAN, but in the hybrids only at saddles with a narrow gap. \"HSE06, relaxed\" is no single point, but has each structure converged again in HSE06. At each charge DFT relaxed starting structures about the site, and for a full shell that stayed there a learned potential proposed more. The lowest form at the site was taken, which needn't be the lowest in the cell. Where hops were searched, it then settled, step by step, into any lower minimum that it reaches with its electrons kept, either over less than 0.2 eV or, if that minimum is no hop away, by a way no higher than its lowest hop. Values are for the settled form unless they say otherwise. H was searched throughout one sphere, of radius 3.5 Å about an O, so its forms lie at different places. At +1 it's a hydroxyl. At −1 it was searched as H⁻ on metal, and separately as a hydroxyl beside two electrons that metals trap within 4.2 Å of the H, and a level takes the lower of those in each method unless it says otherwise. That second search mostly began by drawing two metals together as the O between them made way. It had no learned potential, hops or settling, so how fast its form arises is unknown, and charge 0 wasn't started from it. A hop moves an O or H by over 1.5 Å to another site, or changes what an H is bonded to. It keeps any trapped electrons at every minimum and saddle on its way, and in r²SCAN has a barrier back of at least 0.15 eV. Its barrier is r²SCAN's highest saddle over the start, with no zero-point energy or correction for images. Where it has several, those within 0.1 eV of that one were tested too, and some lower ones, as where its prefactor is large. Its rate adds the waiting time over any of them that lengthens the wait by a quarter or more in some method. An untested one may still be the slowest. A rate is along that one way, and counts no time in any minimum but the start. A hop's end may fall further. A single hop may be undone, so these aren't the activation energies of diffusion. Climbing-image nudged elastic bands (NEBs) ran towards the likeliest neighbouring minima. A saddle was sought at each hump, and any that converged was relaxed down both sides, until saddles, or NEBs with no hump, joined the two ends, or a few rounds had run. The lowest hops found are given, with each sort of end in turn. Rates are from harmonic transition-state theory with quantum modes and no thermal expansion, times Skodje and Truhlar's tunnelling factor for a parabolic barrier. A prefactor is one saddle's rate divided by exp(−barrier/kT), so it includes the zero-point energy, which the barrier leaves out. Every method's rate has r²SCAN's prefactor, in which any other mode within 15 cm⁻¹ of zero counts as 15. The modes are the whole cell's, at the lower cutoff. Structures and charges are r²SCAN's. In, Ga and Zn count as bonded to O within 2.65, 2.35 and 2.5 Å, and to H within 2.45, 2.2 and 2.25. A bond to O is broken or made if it passes that by 0.15 Å on both sides. Coordinates are in Å from the O, the vacant site, the H or the middle of two H.", "film's_making": "The film is modelled by 7 cubic, periodic and stoichiometric cells of 168 atoms, with no surface and no hydrogen of their own. A learned potential cooled each from a melt, at 10 K/ps from 1,900 to 700 K, at no pressure. 1 more of this film's cells was dropped for beginning to crystallise. r²SCAN relaxed the cells to zero pressure, though a cube keeps a shear stress of about 1 GPa, and aged them: it put a vacancy (neutral, and +2) or a proton at each O, or a hydride beside each metal atom, relaxed, undid that and relaxed again, and kept any form that was over 0.04 eV lower with no O–O or metal–metal bond. A wider search can still find lower ones. A sputtered or ALD film isn't made so, and its structure may differ.", "known_errors": "At 34 sites r²SCAN's search was repeated with twice the effort and another seed. Of their 50 lowest barriers, 37 stayed within 0.05 eV. The rest moved by a median of 24%, and three several-fold, mostly as the defect began in another form. At the full cutoff and with opposite finite differences, 12 hops' r²SCAN prefactors moved by 0.08 of a decade (root mean square; 20%), but the harmonic approximation itself wasn't tested. Converged again in cells eight times as large, in r²SCAN at the lower cutoff, 61 barriers moved by 0.10 eV (root mean square; 12% of their mean), and most where the defect rearranges the film widely. Nine more had saddles whose filled level lay over r²SCAN's conduction edge or within 0.3 eV of it, and at least four of those ionised. Even with their electrons kept at the defect, the nine fell by 25% on average (17% in HSE06 at those structures), and two by over 75%. At the same structures, 31 r²SCAN barriers differed in VASP by 0.05 eV (root mean square; 6%). Against the RPA at the same structures, 36 barriers of defects with H were on average 12% lower in r²SCAN, and 7 to 8% in HSE06 and DD-PBE0, while HISS's scattered by 12%. For 24 of bare vacancies, the root mean square difference was 5% in HSE06 and DD-PBE0, 10% in r²SCAN and 14% in HISS. ", "lab_check": "We found no measurement of single hops in a film, or of H⁻'s, so only H⁺'s long-range diffusion was tested. For H⁺ in crystalline In₂O₃, HSE06's diffusivity at 450 °C was 6 times the measured one, within our bar of 30 times, but its activation energy was 44% (0.21 eV) too high, which misses our bar of 25%. In amorphous InGaZnO₄, HSE06's diffusivity (a geometric mean of eight cells) was off from four measured ones by a factor of 12 (from the logarithms' root mean square), within the bar of 30, being about 12 times too low at 100 °C and 19 times too high at 400. Its activation energy was 54% (0.44 eV) over the slope through those four, which misses the bar of 25%, and the other methods' were 46 to 68% over. The search was widened after the first comparison, in which HSE06 had a factor of 14 and 61%. In crystalline ZnO, where we set no bar as measured slopes disagree, HSE06's diffusivity at 300 °C was about 85 times two measured ones, which traps may lower. Models of films' anneals and transistors' drift that were built on like calculations have missed their tests against measurements.", "cell": {"atoms": "In36 Ga12 Zn24 O96", "side_Å": 12.86, "film's_density_g/cm³": 6.19}, "site": "cell 6, site 90, an O that was chosen at random, apart from its cell's others", "charges": [{"charge": "+1", "start": {"hydrogen_is": "a hydroxyl", "hydrogen": [{"nearest_O_Å": 0.981, "next_O_Å": 1.8, "between_those_O_Å": 2.73, "nearest_O's_metals": "In at 2.12 Å (5 O), In at 2.14 Å (5 O)", "Bader_charge_e": 0.61}]}, "search": "14 relaxations at neighbouring places, 34 NEBs and 42 saddles", "hops": [{"hop": "the proton moves to another O", "saddles_on_the_way": 2, "H_moves_Å": [2.9], "film's_change": {"furthest_move": "O by 1.21 Å", "move_over_0.5_Å": "1 O and 1 In", "bonds_broken": "1 In–O and 1 Zn–O", "bonds_made": "3 In–O and 2 Zn–O"}, "saddle": {"its_unstable_mode_moves_most": "H", "hydrogen": [{"nearest_O_Å": 1.161, "next_O_Å": 1.33, "between_those_O_Å": 2.49, "nearest_O's_metals": "Ga at 1.93 Å (4 O), Zn at 2.01 Å (4 O), Zn at 2.07 Å (4 O)", "Bader_charge_e": 0.61}], "imaginary_wavenumber_cm⁻¹": 678}, "end": {"hydrogen_is": "a hydroxyl", "hydrogen": [{"nearest_O_Å": 0.971, "next_O_Å": 2.27, "between_those_O_Å": 2.6, "nearest_O's_metals": "Ga at 1.99 Å (4 O), Zn at 2.08 Å (4 O), Zn at 2.16 Å (5 O)", "Bader_charge_e": 0.57}]}, "end_over_the_start_eV": {"r²SCAN": 0.37, "HSE06": 0.55, "DD-PBE0": 0.56, "HISS": 0.7}, "barrier's_range_across_methods": {"eV": 0.36, "percent_of_their_mean": 33}, "zero-point_change_eV": -0.16, "rates": {"100 °C": {"prefactor_THz": 1200.0, "log10_of_the_rate_per_second": {"r²SCAN": 2.5, "HSE06": 0.5, "DD-PBE0": 0.2, "HISS": -2.3}, "range_in_decades": 4.8, "H's_rate_over_D's": 3.6}, "250 °C": {"prefactor_THz": 350.0, "log10_of_the_rate_per_second": {"r²SCAN": 5.6, "HSE06": 4.1, "DD-PBE0": 3.9, "HISS": 2.1}, "range_in_decades": 3.5, "H's_rate_over_D's": 2.5}, "400 °C": {"prefactor_THz": 180.0, "log10_of_the_rate_per_second": {"r²SCAN": 7.3, "HSE06": 6.1, "DD-PBE0": 6.0, "HISS": 4.6}, "range_in_decades": 2.7, "H's_rate_over_D's": 2.1}}}, {"hop": "the proton moves to another O", "saddles_on_the_way": 2, "at_the_highest": "H turns on its O", "H_moves_Å": [3.48], "film's_change": {"furthest_move": "O by 1.23 Å", "move_over_0.5_Å": "2 O, 1 Zn and 1 In", "bonds_broken": "1 In–O and 2 Zn–O", "bonds_made": "3 In–O and 2 Zn–O"}, "saddle": {"its_unstable_mode_moves_most": "H", "hydrogen": [{"nearest_O_Å": 0.966, "next_O_Å": 2.54, "between_those_O_Å": 2.96, "nearest_O's_metals": "In at 2.17 Å (5 O), In at 2.19 Å (5 O)", "Bader_charge_e": 0.5}], "imaginary_wavenumber_cm⁻¹": 425}, "end": {"hydrogen_is": "a hydroxyl", "hydrogen": [{"nearest_O_Å": 0.97, "next_O_Å": 2.09, "between_those_O_Å": 3.06, "nearest_O's_metals": "Zn at 2.14 Å (6 O), In at 2.20 Å (6 O), In at 2.21 Å (5 O)", "Bader_charge_e": 0.57}]}, "end_over_the_start_eV": {"r²SCAN": 0.36, "HSE06": 0.53, "DD-PBE0": 0.54, "HISS": 0.65}, "barrier's_range_across_methods": {"eV": 0.25, "percent_of_their_mean": 20}, "zero-point_change_eV": -0.05, "rates": {"100 °C": {"prefactor_THz": 93.0, "log10_of_the_rate_per_second": {"r²SCAN": -1.8, "HSE06": -3.7, "DD-PBE0": -3.7, "HISS": -5.2}, "range_in_decades": 3.4, "H's_rate_over_D's": 1.3}, "250 °C": {"prefactor_THz": 83.0, "log10_of_the_rate_per_second": {"r²SCAN": 2.7, "HSE06": 1.3, "DD-PBE0": 1.3, "HISS": 0.2}, "range_in_decades": 2.5, "H's_rate_over_D's": 1.3}, "400 °C": {"prefactor_THz": 80.0, "log10_of_the_rate_per_second": {"r²SCAN": 5.2, "HSE06": 4.1, "DD-PBE0": 4.1, "HISS": 3.3}, "range_in_decades": 1.9, "H's_rate_over_D's": 1.3}}}, {"hop": "the proton moves to another O", "saddles_on_the_way": 3, "H_moves_Å": [3.27], "film's_change": {"furthest_move": "O by 0.58 Å", "move_over_0.5_Å": "2 O", "bonds_broken": "2 Zn–O", "bonds_made": "2 In–O and 1 Zn–O"}, "saddle": {"its_unstable_mode_moves_most": "H", "hydrogen": [{"nearest_O_Å": 1.168, "next_O_Å": 1.31, "between_those_O_Å": 2.44, "nearest_O's_metals": "Ga at 1.95 Å (5 O), In at 2.14 Å (6 O), Zn at 2.26 Å (5 O)", "Bader_charge_e": 0.6}], "imaginary_wavenumber_cm⁻¹": 1000}, "end": {"hydrogen_is": "a hydroxyl", "hydrogen": [{"nearest_O_Å": 0.991, "next_O_Å": 1.65, "between_those_O_Å": 2.63, "nearest_O's_metals": "Ga at 1.92 Å (5 O), In at 2.14 Å (6 O)", "Bader_charge_e": 0.61}]}, "end_over_the_start_eV": {"r²SCAN": 0.52, "HSE06": 0.56, "DD-PBE0": 0.56, "HISS": 0.57}, "barrier's_range_across_methods": {"eV": 0.2, "percent_of_their_mean": 15}, "zero-point_change_eV": -0.12, "other_saddles_that_slow_it": [{"over_r²SCAN's_highest_eV": {"r²SCAN": -0.08, "HSE06": -0.03, "DD-PBE0": -0.03, "HISS": -0.02}, "imaginary_wavenumber_cm⁻¹": 425, "zero-point_change_eV": -0.05, "prefactor_THz": {"100 °C": 93.0, "250 °C": 83.0, "400 °C": 80.0}}], "rates": {"100 °C": {"prefactor_THz": 190.0, "log10_of_the_rate_per_second": {"r²SCAN": -2.6, "HSE06": -4.0, "DD-PBE0": -4.1, "HISS": -5.6}, "range_in_decades": 2.9, "H's_rate_over_D's": 4.5}, "250 °C": {"prefactor_THz": 48.0, "log10_of_the_rate_per_second": {"r²SCAN": 1.6, "HSE06": 0.7, "DD-PBE0": 0.7, "HISS": -0.4}, "range_in_decades": 2.0, "H's_rate_over_D's": 2.9}, "400 °C": {"prefactor_THz": 25.0, "log10_of_the_rate_per_second": {"r²SCAN": 4.0, "HSE06": 3.3, "DD-PBE0": 3.3, "HISS": 2.5}, "range_in_decades": 1.6, "H's_rate_over_D's": 2.3}}, "notes": ["Its rates, and H's over D's (in r²SCAN), count the other saddle given too, while the barrier and the prefactor beside them are those of r²SCAN's highest alone. A height over it is from single points at both saddles, as the search left them, with spin tested only at a narrow gap."]}], "notes": ["At the start, relaxing in HSE06 led to another structure, with a move of 0.6 Å, so that has no value."]}, {"charge": "−1", "start": {"hydrogen_is": "H on metal", "hydrogen": [{"nearest_O_Å": 2.65, "its_metals": "In at 1.82 Å (4 O), Zn at 1.98 Å (5 O)", "Bader_charge_e": -0.43}]}, "search": "22 relaxations at neighbouring places, 12 NEBs and 17 saddles", "ionising": "It can give electrons to the conduction band, as it becomes a hydroxyl. In r²SCAN the lowest such way found has its top 0.83 eV over the start. That is only an upper bound, and has no rate, since the band lies well over its true edge at this k-point. That way is lower than any hop that was found at this charge, so in r²SCAN it would probably ionise first.", "hops": [{"hop": "H moves among the metals", "saddles_on_the_way": 1, "H_moves_Å": [3.75], "film's_change": {"furthest_move": "O by 1.95 Å", "move_over_0.5_Å": "2 O and 1 In", "bonds_broken": "2 In–O", "bonds_made": "1 In–O"}, "saddle": {"its_unstable_mode_moves_most": "H", "hydrogen": [{"nearest_O_Å": 2.275, "its_metals": "In at 2.18 Å (5 O), In at 2.29 Å (5 O)", "Bader_charge_e": -0.44}], "imaginary_wavenumber_cm⁻¹": 386}, "end": {"hydrogen_is": "H on metal", "hydrogen": [{"nearest_O_Å": 2.503, "its_metals": "Zn at 1.74 Å (4 O), In at 2.00 Å (5 O)", "Bader_charge_e": -0.44}]}, "end_over_the_start_eV": {"r²SCAN": 0.79, "HSE06": 0.88, "DD-PBE0": 0.9, "HISS": 1.04, "HSE06, relaxed": 0.86}, "barrier's_range_across_methods": {"eV": 0.26, "percent_of_their_mean": 17}, "zero-point_change_eV": -0.1, "rates": {"100 °C": {"prefactor_THz": 3100.0, "log10_of_the_rate_per_second": {"r²SCAN": -3.3, "HSE06": -4.3, "DD-PBE0": -4.6, "HISS": -6.7, "HSE06, relaxed": -4.3}, "range_in_decades": 3.5, "H's_rate_over_D's": 2.0}, "250 °C": {"prefactor_THz": 1800.0, "log10_of_the_rate_per_second": {"r²SCAN": 1.9, "HSE06": 1.1, "DD-PBE0": 1.0, "HISS": -0.6, "HSE06, relaxed": 1.2}, "range_in_decades": 2.5, "H's_rate_over_D's": 1.6}, "400 °C": {"prefactor_THz": 1500.0, "log10_of_the_rate_per_second": {"r²SCAN": 4.8, "HSE06": 4.2, "DD-PBE0": 4.1, "HISS": 2.8, "HSE06, relaxed": 4.2}, "range_in_decades": 1.9, "H's_rate_over_D's": 1.5}}, "notes": ["Its prefactor is unusually large, as the modes are much softer at the saddle. The harmonic rate may be too high."]}, {"hop": "H moves among the metals", "saddles_on_the_way": 1, "H_moves_Å": [3.23], "film's_change": {"furthest_move": "O by 1.96 Å", "move_over_0.5_Å": "5 O, 1 In and 2 Zn", "bonds_broken": "2 In–O and 2 Zn–O", "bonds_made": "3 In–O"}, "saddle": {"its_unstable_mode_moves_most": "H", "hydrogen": [{"nearest_O_Å": 2.408, "its_metals": "Zn at 1.52 Å (3 O)", "Bader_charge_e": -0.36}], "imaginary_wavenumber_cm⁻¹": 121}, "end": {"hydrogen_is": "H on metal", "hydrogen": [{"nearest_O_Å": 2.185, "its_metals": "Zn at 1.57 Å (3 O), In at 1.99 Å (5 O)", "Bader_charge_e": -0.42}]}, "end_over_the_start_eV": {"r²SCAN": 0.76, "HSE06": 0.79, "DD-PBE0": 0.8, "HISS": 0.86, "HSE06, relaxed": 0.8}, "barrier's_range_across_methods": {"eV": 0.04, "percent_of_their_mean": 3}, "zero-point_change_eV": 0.03, "rates": {"100 °C": {"prefactor_THz": 3.9, "log10_of_the_rate_per_second": {"r²SCAN": -7.4, "HSE06": -7.9, "DD-PBE0": -7.9, "HISS": -7.7, "HSE06, relaxed": -7.9}, "range_in_decades": 0.6, "H's_rate_over_D's": 1.0}, "250 °C": {"prefactor_THz": 5.0, "log10_of_the_rate_per_second": {"r²SCAN": -1.5, "HSE06": -1.9, "DD-PBE0": -1.9, "HISS": -1.8, "HSE06, relaxed": -1.9}, "range_in_decades": 0.4, "H's_rate_over_D's": 1.0}, "400 °C": {"prefactor_THz": 5.7, "log10_of_the_rate_per_second": {"r²SCAN": 1.7, "HSE06": 1.4, "DD-PBE0": 1.4, "HISS": 1.5, "HSE06, relaxed": 1.4}, "range_in_decades": 0.3, "H's_rate_over_D's": 1.0}}}]}], "note_on_the_runs": "A run of rough relaxations has up to four, with the time of all and the steps of the longest.", "run_times": ["rough r²SCAN relaxations of a search, in our DFT code, 10 runs (169 atoms): 166 to 486 s each on 8 vCPUs (AMD EPYC).", "rough r²SCAN bands, with their saddles and descents, in our DFT code, 46 runs (169 atoms): 179 to 1,880 s each on 8 vCPUs (AMD EPYC, Intel Xeon).", "r²SCAN saddle search and single point, in our DFT code, 6 runs (169 atoms): 212 to 333 s each on 8 vCPUs (AMD EPYC).", "single points in HSE06, DD-PBE0, HISS, with the search for lower states, in our DFT code, 10 runs (169 atoms): 40 to 53 s each on one H200.", "HSE06 saddle search and single point, in our DFT code, 5 runs (169 atoms): 27 to 35 s each on one H200.", "r²SCAN relaxation and single point, in our DFT code, 5 runs (169 atoms): 160 to 303 s each on 8 vCPUs (AMD EPYC).", "HSE06 relaxation and single point, in our DFT code, 5 runs (169 atoms): 21 to 33 s each on one H200.", "the whole cell's rough r²SCAN force constants, by finite differences, in our DFT code, 7 runs (169 atoms): 169 to 198 s each on one H200.", "single points in r²SCAN, HSE06, DD-PBE0, HISS, with the search for lower states, in our DFT code, 2 runs (169 atoms): 42 to 55 s each on one H100."]}